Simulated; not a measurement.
{"formula": "Ta2Co2GaSb", "space_group": "I-42d", "property": "refractive index and optical absorption", "method": {"name": "r²SCAN by independent particles, moved to HSE06's gap, without excitons, local fields, phonons or spin–orbit coupling", "program": "dft", "known_error": "In our tests on 54 crystals with direct gaps over 1.2 eV, it missed the refractive index measured below the gap by 3% on average, while Abbe numbers were about a quarter too high, and absorption near the edge was often only half the measured."}, "notes": ["If p, d or f levels of Sb form a band edge, spin–orbit coupling mixes them, which can brighten a weak or forbidden transition, though not one that parity forbids.", "The onsets share the error of HSE06's gap. In our tests on eight compounds of Cr, Fe, Co or Ni without moments, HSE06's gap was always wider than the measured one, by 0.5 to 2.3 eV, about as much as it lay above plain r²SCAN's.", "The remaining notes are on the crystal's structure and ground state.", "In an intermetallic compound, boride, carbide or silicide of a transition metal, the gap in r²SCAN can be too wide as well as too narrow."], "caution": "Some of these results are doubtful; see the notes after them.", "values": {"refractive_index_at_long_wavelengths": 4.3, "electronic_permittivity": 18.5, "refractive_index_at_589_nm": 5.73, "refractive_index_at_589_nm_by_polarisation": {"across c": 5.72, "along c": 5.75}, "birefringence_at_long_wavelengths": 0.005, "birefringence_at_589_nm": 0.027, "abbe_number": null, "onset_of_direct_absorption_at_1_per_μm_eV": 1.79, "onset_above_band_gap_eV": 0.37, "onset_of_direct_absorption_at_10_per_μm_eV": 2.11, "direct_absorption_at_589_nm_per_μm": 9.9, "efficiency_of_an_ideal_solar_cell_0.5_μm_thick_by_direct_absorption_percent": 23.1}, "structure": {"cell": {"a": 5.809, "c": 11.577}, "sites": [["Ta", "8c", 0, 0, 0.2428], ["Co", "8d", 0.2501, 0.25, 0.125], ["Ga", "4a", 0, 0, 0], ["Sb", "4b", 0, 0, 0.5]], "relaxed_in": "r²SCAN", "starting_structure": "a calculated one from the Open Quantum Materials Database"}, "ground_state": {"method": "r²SCAN", "program": "dft", "energy_above_hull_meV_per_atom": 0, "magnetic_order": "none"}, "notes_on_the_results": {"notes": ["Every transition is moved up by 0.24 eV, which makes the least direct gap 1.43 eV, as in HSE06. That is also its band gap.", "The transition across r²SCAN's least direct gap, at Γ, is weak: its Kane energy 2|p|²/m is 0.06 eV, as a mean over polarisations (0.09 across c and 0.00 along c). That is summed over the 2 transitions within about 0.03 eV of the lowest. The first transition at that point whose mean Kane energy is 1 eV or more lies 1.00 eV higher.", "Direct absorption that is under 1 per μm, but can still matter in a thick piece, begins at the least direct gap of 1.43 eV.", "The polarisations' onsets lie close together: their spread, from where one reaches 1 per μm to where all do, is 0.01 eV.", "Up to 8 eV, the mean ε₂, smoothed, has a peak of 51 at 2.9 eV.", "Light of 589 nm lies above the direct gap, so the index there is the real part of a complex one, which we haven't tested and which can change fast with the wavelength. The mean index rises by 1.1747 from 656 to 486 nm, for an Abbe number of 4.0, which doesn't count, since the crystal absorbs at or near those wavelengths.", "Sunlight (AM1.5G) offers 31.8 mA/cm² above the band gap of 1.43 eV, of which a film 500 nm thick on a mirror, with no reflection at its front, absorbs 22.4. With only the radiative loss of a perfect absorber with that gap, a film's efficiency would be 23.1%.", "Spin–orbit coupling, which is left out, narrows the least direct gap by 0.05 eV, and may move the onsets by as much."]}, "run_times": {"this_property": ["HSE06 single point with band energies (12 atoms, 75 k-points, bands at 5 k-points): 34 s on 16 vCPUs (AMD EPYC).", "r²SCAN single point with independent-particle optics, 2 runs (12 atoms, 5×5×5 k-mesh): 33 s (1 k-point for the optics, 57 empty bands) and 5.5 min (81 empty bands) on 4 vCPUs (AMD EPYC).", "Together these used 33 vCPU-minutes."]}}